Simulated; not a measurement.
{"molecule": "Re(OH)4", "what": "The cross section and rate for the ionisation of tetrahydroxorhenium by electrons, with its polarisability, in the gas", "formula": "H4O4Re", "ligands": {"OH": "hydroxo"}, "about": "Each species is calculated as one molecule in vacuum, in its lowest form found. Molecules are chosen to fill series, and some have never been made.", "series": ["The ions of M(OH)4, in the gas", "The ions of ReX4, in the gas", "The ions of Re(OH)ₙ, in the gas"], "method": {"structure": "The lowest form found of the neutral, a doublet, from starts that the learned potential OrbMol-v2 proposed. It was relaxed in ωB97X-D3(BJ), in PySCF.", "cross_section": "The binary-encounter-Bethe (BEB) model of Kim and Rudd (Phys. Rev. A 50, 3954), a formula with no fitted constant, on the binding and kinetic energies of Hartree–Fock orbitals from PySCF 2.15.1. Those are in def2-TZVP. The level with the largest share (87%) of the orbital that ωB97X-D3(BJ)'s ion lacks is moved to ωB97M-V's vertical ionisation energy, as is any that lies above that, and the others keep Hartree–Fock's energies, which are often too deep. The rates depend strongly on those levels, so they're rougher than the peak. It's the total over all the ions that a collision gives, but leaves out excitation followed by autoionisation. Orbitals of like energies are listed together. Atoms beyond Ne have that basis uncontracted, and SBKJC core potentials, after Huo and Kim (Chem. Phys. Lett. 319, 576). Ionisation from those cores is left out.", "on_G₀W₀'s_levels": "The same sum, on ωB97X-D3(BJ)'s orbitals in that basis, with their binding energies from PySCF's G₀W₀ (density-fitted, by analytic continuation), and with no level moved. Each estimates a band of the photoelectron spectrum, without spin–orbit coupling, though beyond about 20 eV a real band often breaks up into satellites. Levels that DFT puts deeper than 40 eV only keep DFT's energies, and are marked so. A level's make-up is Löwdin's, in the free atoms' orbitals. Each spin has levels of its own, which only roughly stand for the ion's multiplets.", "dipole_and_polarisability": "ωB97M-V without its VV10 term, in PySCF, with all electrons in x2c-TZVPPall and diffuse functions. The polarisability is the electronic part alone, from the dipole in small static fields."}, "checks_against_measurements": ["On 1 measured peak cross section of a transition metal's compound, BEB on Hartree–Fock's levels is off by 0.30 Å² (2.0%), but that is too few to judge. BEB on G₀W₀'s levels is off by 9.7%.", "The rates, and the cross sections away from the peak, aren't checked.", "On 23 measured first photoelectron bands of transition metals' compounds (mostly closed shells), G₀W₀ is off by a mean of 0.25 eV (2.6%) and at most 0.7 eV, which passes the limit of 5% that was set beforehand. Their deeper levels aren't checked.", "On 16 measured polarisabilities (of hydrides, halides, three metallocenes and OsO4), ωB97M-V is off by a mean of 0.31 Å³ (3.6%), which passes the limit of 6% that was set beforehand, as do its trends. It had no case like this one, so this counts as unchecked."], "doubts": ["Some of these results are doubtful; see the notes after them."], "vertical_ionisation_energy_eV": {"ωB97M-V": 8.65, "PBE0-D3(BJ)": 8.49, "r²SCAN-D4": 8.2, "B2GP-PLYP-D3(BJ)": 8.35, "CCSD(T)": 8.48}, "Hartree–Fock_orbitals_[binding_eV,kinetic_eV,electrons]": [[10.7, 43.2, 1], [11.2, 45.3, 1], [11.2, 65.7, 1, "moved to the ionisation energy"], [13.0, 59.9, 1], [13.3, 60.7, 1], [14.0, 53.6, 1], [14.1, 64.5, 4], [14.3, 54.5, 1], [14.7, 63.9, 1], [14.9, 53.1, 4], [15.2, 64.1, 1], [17.0, 55.5, 1], [18.0, 55.6, 3], [18.3, 55.4, 2], [19.6, 52.3, 2], [20.4, 49.8, 1], [20.9, 47.8, 1], [35.8, 75.3, 6], [36.7, 71.0, 2], [60.1, 53.8, 4], [62.4, 53.3, 2], [103.7, 39.9, 2], [559.8, 794.4, 8]], "BEB_cross_section_Å²": {"10 eV": 0.0768, "12 eV": 0.288, "15 eV": 0.903, "20 eV": 2.96, "30 eV": 6.54, "50 eV": 9.91, "70 eV": 11.1, "100 eV": 11.4, "200 eV": 9.78, "500 eV": 6.13, "1000 eV": 3.82}, "its_peak": {"eV": 93, "Å²": 11.4}, "BEB_rate_coefficient_for_Maxwellian_electrons_m³_per_s": {"kT = 2 eV": {"value": 1.8e-16, "with_the_methods'_highest_and_lowest_ionisation_energies": [1.8e-16, 2.1e-16]}, "kT = 3 eV": {"value": 1.5e-15, "with_the_methods'_highest_and_lowest_ionisation_energies": [1.5e-15, 1.6e-15]}, "kT = 5 eV": {"value": 1.1e-14, "with_the_methods'_highest_and_lowest_ionisation_energies": [1.1e-14, 1.1e-14]}, "kT = 10 eV": {"value": 6.4e-14, "with_the_methods'_highest_and_lowest_ionisation_energies": [6.4e-14, 6.6e-14]}}, "on_G₀W₀'s_levels": {"G₀W₀_levels_[binding_eV,kinetic_eV,electrons,make-up]": [[8.4, 64.0, 1, "67% Re 5d, 21% O 2p"], [8.7, 40.6, 1, "69% Re 5d, 25% Re 6s"], [9.0, 41.6, 1, "69% Re 5d, 24% Re 6s"], [11.7, 63.1, 2, "99% O 2p"], [12.3, 65.8, 4, "97% O 2p"], [12.5, 55.4, 2, "98% O 2p"], [12.8, 66.0, 1, "87% O 2p"], [13.1, 66.2, 1, "86% O 2p"], [13.3, 53.4, 4, "73% O 2p, 26% Re 5d"], [14.9, 55.7, 1, "72% O 2p, 23% Re 5d"], [15.2, 55.1, 1, "64% O 2p, 31% Re 5d"], [16.5, 58.0, 4, "77% O 2p"], [17.7, 53.3, 2, "71% O 2p"], [18.6, 50.1, 2, "62% O 2p, 22% Re 5d"], [30.7, 76.1, 6, "77% O 2s"], [31.3, 71.6, 2, "70% O 2s"], [54.0, 53.9, 4, "98% Re 5p", "DFT's"], [55.1, 53.3, 2, "97% Re 5p", "DFT's"], [92.7, 40.5, 2, "98% Re 5s", "DFT's"], [523.5, 793.9, 8, "100% O 1s", "DFT's"]], "BEB_cross_section_Å²": {"10 eV": 0.275, "12 eV": 0.727, "15 eV": 2.14, "20 eV": 4.95, "30 eV": 9.03, "50 eV": 12.7, "70 eV": 13.8, "100 eV": 13.9, "200 eV": 11.7, "500 eV": 7.2, "1000 eV": 4.45}, "its_peak": {"eV": 86, "Å²": 14.0}, "BEB_rate_coefficient_for_Maxwellian_electrons_m³_per_s": {"kT = 2 eV": 4.3e-16, "kT = 3 eV": 3.1e-15, "kT = 5 eV": 1.9e-14, "kT = 10 eV": 9.3e-14}, "agreement": "Its first level, at 8.45 eV, is 2% below ωB97M-V's vertical ionisation energy without its spin–orbit shift. Its peak is 23% above that on Hartree–Fock's levels, and its rate at kT = 3 eV is 102% above theirs."}, "in_ωB97M-V": {"dipole_moment_D": 0.0, "mean_polarisability_Å³": 9.49}, "atoms_in_ωB97X-D3(BJ)_Å": "Re 0.000 0.000 0.000; O -1.044 1.189 -1.021; H -1.487 1.911 -0.560; O -0.321 1.035 1.540; H 0.067 0.740 2.372; O 0.926 -1.267 1.041; H 1.300 -2.034 0.593; O 0.438 -0.959 -1.560; H 0.118 -0.619 -2.404", "notes_on_the_results": {"doubts": ["In ωB97M-V, Re(OH)4⁺ at the neutral's structure is a mixture of spins (⟨S²⟩ is 0.20, against 0.00 for a pure singlet), and no energy is corrected for that."]}, "run_times": ["ωB97X-D3(BJ) relaxations of a neutral species, with its vibrations, and its single points in four functionals and with spin–orbit coupling, and its ions at that structure, its Hartree–Fock orbitals and its dipole in small fields, in PySCF (9 atoms): 1,428 s on 8 vCPUs (AMD EPYC).", "ωB97X-D3(BJ) single points of a neutral and its cation, with the neutral's Hartree–Fock orbitals and G0W0 levels, in PySCF (9 atoms): 116 s on 4 vCPUs (AMD EPYC)."]}